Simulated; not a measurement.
{"formula": "BaIrO3", "space_group": "Pm-3m", "property": "sound speeds, the Debye temperature, and rough estimates of the thermal conductivity", "method": {"name": "Christoffel's equation for sound, starting from the crystal as relaxed in r²SCAN+rVV10", "program": "dft", "run_in": "r²SCAN+rVV10", "by_quantity": ["Debye temperature, longitudinal speed of sound, transverse speed of sound: r²SCAN+rVV10, from the elastic constants"], "in_general": "The elastic constants, from strained cells in the ground state's own method, give the speeds and the Debye temperature. Cahill's model gives the conductivity of a glass, and Slack's formula a rough one for the crystal, with no scattering calculated and the anharmonicity guessed from Poisson's ratio. In our test on 51 measured crystals, with r²SCAN's elastic constants, Slack's was typically off by a factor of 2.6, either way. The ground state's own program gives the stresses. Our own scripts fit the elastic constants to them, and apply the published formulas.", "caveats": ["The ground state's runs didn't search the filling of the open d or f shell, so a state of lower energy, perhaps with a gap, may have been missed."]}, "values": {"longitudinal_sound_speed_of_a_polycrystal_in_km/s": 5.48, "shear_sound_speed_of_a_polycrystal_in_km/s": 2.86, "Debye_mean_of_the_sound_speeds_in_km/s": 3.2, "highest_sound_speed_in_any_direction_in_km/s": 5.54, "lowest_sound_speed_in_any_direction_in_km/s": 2.73, "acoustic_impedance_of_a_polycrystal_in_MRayl": 53.1, "Debye_temperature_from_the_elastic_constants_in_K": 406, "least_lattice_thermal_conductivity_at_300_K_by_Cahill's_model_in_W/(m_K)": 0.99, "lattice_thermal_conductivity_at_300_K_by_Slack's_formula_in_W/(m_K)": null}, "structure": {"cell": {"a": 4.012}, "sites": [["Ba", "1a", 0, 0, 0], ["Ir", "1b", 0.5, 0.5, 0.5], ["O", "3c", 0, 0.5, 0.5]], "relaxed_in": "r²SCAN+rVV10", "starting_structure": "a calculated one from the Materials Project"}, "notes_on_the_results": {"notes": ["Sound, from the elastic constants by the DFT code's r²SCAN+rVV10: in a polycrystal 5.48 km/s lengthwise and 2.86 in shear, from a bulk modulus of 185 GPa, a shear modulus of 79.3 GPa and a density of 9.71 g/cm³. Its acoustic impedance is 53.1 MRayl.", "The three waves' speeds in km/s are 5.39, 2.95 and 2.95 along a. Over all directions they range from 2.73 to 5.54.", "Debye temperature: 406 K, from a mean speed of 3.20 km/s, which is over the single crystal's directions and weights the slowest waves most.", "Cahill's model gives 0.99 W/(m K) at 300 K for the conductivity that its lattice would have as a glass, which is roughly the least that it could have.", "In r²SCAN+rVV10 it is a metal, whose electrons carry and scatter heat, so Slack's estimate is left out."]}, "run_times": {"this_calculation": ["r²SCAN+rVV10 relaxation in a fixed cell for the elastic constants, 6 runs (10 atoms, 2,601 k-points, spin-polarised, 1 step): 21 s to 5.2 min each on 16 vCPUs, summing to 10 min."]}}